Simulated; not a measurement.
{"formula": "HfAgZn", "space_group": "P4/nmm", "property": "electric field gradients and quadrupole couplings", "method": {"name": "r²SCAN", "program": "dft", "known_error": "In our tests on 74 crystals, 83 quadrupole couplings of various elements lay typically 10% from the measured ones, and within 25% four times in five, though small ones can be far off."}, "notes": ["The gradients are for atoms at rest. Vzz is the tensor's principal value of largest size. A coupling is the size of eQVzz/h, for the isotope's tabulated quadrupole moment Q (Stone, IAEA, INDC(NDS)-0833, 2021).", "Spin–orbit coupling is left out, which can move the gradients at and beside Hf. In our tests it moved some heavy elements' by next to nothing, and Bi's in Bi₂Se₃ by over half."], "caution": "Some of these results are doubtful; see the notes after them.", "values": {"sites": {"Hf": {"Vzz_1e21_V_per_m2": 0.75, "asymmetry": 0.0, "isotope": "177Hf", "quadrupole_coupling_size_MHz": 61.2, "highest_NQR_line_MHz": 13.1}, "Ag": {"Vzz_1e21_V_per_m2": -1.23, "asymmetry": 0.0}, "Zn": {"Vzz_1e21_V_per_m2": -0.92, "asymmetry": 0.0, "Vzz_axis": "along c", "isotope": "67Zn", "quadrupole_coupling_size_MHz": 2.71, "highest_NQR_line_MHz": 0.812}}}, "structure": {"origin_choice": 2, "cell": {"a": 3.156, "c": 10.69}, "sites": [["Hf", "2c", 0.25, 0.25, 0.0992], ["Ag", "2c", 0.25, 0.25, 0.4146], ["Zn", "2c", 0.25, 0.25, 0.7228]], "relaxed_in": "r²SCAN", "starting_structure": "a calculated one from the Alexandria database"}, "ground_state": {"method": "r²SCAN", "program": "dft", "energy_above_hull_meV_per_atom": 76, "magnetic_order": "none"}, "notes_on_the_results": {"notes": ["At Hf and Ag, a coarser mesh of k-points may change the gradient by up to a quarter, or by 0.04 × 10²¹ V/m² where it is small."]}, "run_times": {"this_property": ["r²SCAN single point with electric field gradients (6 atoms, 3,610 k-points): 13 s on 16 vCPUs (AMD EPYC).", "r²SCAN single point with electric field gradients (6 atoms, 1,734 k-points): 25 s on 4 vCPUs (AMD EPYC).", "Together these used 5.1 vCPU-minutes."]}}